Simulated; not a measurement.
{"formula": "La3CoBi", "space_group": "I4/mcm", "property": "plasma frequency and Fermi velocity", "method": {"name": "r²SCAN+rVV10", "program": "The DFT code and BoltzTraP2 26.3.1", "known_error": "In our tests on 28 metals, its plasma frequencies missed the measured ones by 13% in the median and were mostly too high, most of all in the magnets Fe and FeSn, at 1.7 and 2.6 times the measured."}, "notes": ["BoltzTraP2 interpolated the bands from 452 irreducible k-points. The sums over the Fermi surface are at 300 K, without spin–orbit coupling. The plasma frequency is Drude's, unscreened. All electrons are taken to have one mean free path λ, which isn't calculated. Correlations that make electrons heavier are left out.", "The remaining notes are on the crystal's structure and ground state.", "r²SCAN puts the magnetic metals Cr, Fe and Co too low in energy beside many of their compounds, so one that has been made can seem unstable, most of all where that element is among its competing phases."], "caution": "The crystal's structure or ground state is in some doubt; see the notes after the results.", "structure": {"cell": {"a": 7.534, "c": 10.483}, "sites": [["La", "4b", 0, 0.5, 0.25], ["La", "8h", 0.2315, 0.7315, 0], ["Co", "4d", 0, 0.5, 0], ["Bi", "4a", 0, 0, 0.25]], "relaxed_in": "r²SCAN+rVV10", "starting_structure": "a calculated one from the Open Quantum Materials Database"}, "values": {"plasma_frequency_eV": 2.52, "rms_fermi_velocity_1e5_m_per_s": 3.67, "resistivity_times_mean_free_path_1e-16_ohm_m2": 31.5, "lowest_plasma_frequency_eV": 2.45, "highest_plasma_frequency_eV": 2.64, "resistivity_times_mean_free_path_along_best_axis_1e-16_ohm_m2": 27.9, "resistivity_times_mean_free_path_along_worst_axis_1e-16_ohm_m2": 33.6}, "ground_state": {"method": "r²SCAN+rVV10", "program": "dft", "energy_above_hull_meV_per_atom": 53, "magnetic_order": "none"}, "notes_on_the_results": {"notes": ["The plasma frequency is 2.45 eV in the ab plane and 2.64 along c, with a root mean square of 2.52. On their own k-mesh, these sums have 0.54 states per eV and atom at the Fermi level.", "The resistivity times λ is 33.6 × 10⁻¹⁶ Ω m² in the ab plane and 27.9 along c, with a harmonic mean of 31.5.", "The remaining notes are on the crystal's structure and ground state.", "Another structure of this formula, one built by analogy with a form of La₃CoSb, in space group Pnma, lies 52 meV per atom below the crystal."]}, "run_times": {"this_property": ["r²SCAN+rVV10 single point with band energies, 7 runs (10 atoms, 144 k-points): from 9 s (bands at 75 k-points) to 76 s (bands at 320 k-points) on 16 vCPUs, summing to 3.3 min.", "BoltzTraP2, band interpolation and Boltzmann transport, 4 runs (10 atoms, 6 bands): from 3 s (40 irreducible k-points) to 4 s (452 irreducible k-points) on 4 vCPUs (Intel Xeon), summing to 14 s.", "Together these used 54 vCPU-minutes."]}}